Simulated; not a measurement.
{"formula": "SrPu(BO3)2", "space_group": "R-3", "property": "effective masses", "method": {"name": "r²SCAN without spin–orbit coupling or phonons, as the bare bands' conductivity masses, averaged over each edge's carriers at 300 K", "program": "The DFT code and BoltzTraP2 26.3.1"}, "notes": ["A carrier's mass is the harmonic mean over directions.", "The distance to the next band is the least at one k-point, among the states within 0.1 eV of the edge.", "A density-of-states mass is that of one band with both spins which would hold as many carriers.", "The moments are held in their order, which a real crystal may have lost at 300 K. Another order, even of nearly the same energy, can halve or double a heavy mass.", "Values are capped at 50 mₑ. A heavier mass is only rough, and the interpolation's noise can make it far too light.", "In reality an actinide's 5f bands are much changed by spin–orbit coupling and by correlation, which are left out, so the figures for any edge that is made of them are only a rough guide.", "Coordinates of k are in the reciprocal axes of the conventional cell.", "The remaining notes are on the crystal's structure and ground state.", "A partly filled 5f shell has several states in r²SCAN, and a calculation can end in one that is up to 0.1 eV per atom above the lowest, with another gap and another ranking of the magnetic orders.", "r²SCAN puts the filled 5f levels of plutonium too high and the empty ones too low, so the real gap may be much wider than r²SCAN's, as it was by 1.5 to 2 eV in our tests of three dioxides.", "r²SCAN can choose the wrong magnetic order, or give one to a crystal that really has none."], "caution": "Some of these results are doubtful; see the notes after them.", "structure": {"cell": {"a": 5.089, "c": 17.718}, "sites": [["Sr", "3a", 0, 0, 0], ["Pu", "3b", 0, 0, 0.5], ["B", "6c", 0, 0, 0.2439], ["O", "18f", 0.0316, 0.285, 0.2444]], "relaxed_in": "r²SCAN", "starting_structure": "a calculated one from the Alexandria database"}, "values": {"electron_mass_mₑ": 45, "electron_masses_by_direction_mₑ": {"in the ab plane": 30, "along c": "over 50"}, "electron_density_of_states_mass_mₑ": 17, "effective_density_of_conduction_states_at_300_K_per_cm3": 1.8e+21, "conduction_bottom_at": "Γ", "distance_to_the_next_conduction_band_of_its_spin_eV": 0.47, "distance_to_the_conduction_bottom_of_the_other_spin_eV": 1.01, "hole_mass_mₑ": 8.4, "hole_masses_by_direction_mₑ": {"in the ab plane": 5.7, "along c": "over 50"}, "hole_density_of_states_mass_mₑ": 12, "effective_density_of_valence_states_at_300_K_per_cm3": 1.1e+21, "valence_top_at": "near k = (0.65, −0.33, 0.02)", "distance_to_the_next_valence_band_of_its_spin_eV": 0.27, "distance_to_the_valence_top_of_the_other_spin_eV": 1.17}, "ground_state": {"method": "r²SCAN", "program": "dft", "energy_above_hull_meV_per_atom": 53, "magnetic_order": "ferromagnetic", "kind_of_order_is_decided_in_this_method": false}, "notes_on_the_results": {"notes": ["Electrons, whose edge lies at Γ: 30.2 mₑ in the ab plane and 860 along c, with a harmonic mean of 44.6. Their density-of-states mass, that of one band with both spins which would hold as many carriers as all their valleys do, is 17.2 mₑ. At the edge's own wavevector, the next band of its spin lies 0.67 eV higher. Among the states within 0.1 eV of the edge, that vertical distance falls to about 0.47 eV. The other spin's edge lies about 1.01 eV higher.", "Holes, whose edge lies at a point near k = (0.65, −0.33, 0.02): 5.68 mₑ in the ab plane and 160 along c, with a harmonic mean of 8.38. Their density-of-states mass, that of one band with both spins which would hold as many carriers as all their valleys do, is 12.5 mₑ. At the edge's own wavevector, the next band of its spin lies 0.47 eV lower. Among the states within 0.1 eV of the edge, that vertical distance falls to about 0.27 eV. The other spin's edge lies about 1.17 eV lower.", "HSE06 puts the valence top at Γ, so the holes' masses may differ from these.", "The gap of these bands, 1.25 eV, is well under HSE06's, 3.12, so their edges may be other states than the real ones, or have other shapes.", "The remaining notes are on the crystal's structure and ground state.", "The ground state's moments on plutonium are the spins alone, without the orbital moments that spin–orbit coupling brings. The real moments on plutonium, and their order, may be quite different, or they may vanish.", "The magnetic order is undecided, since the lowest states are too close to rank with confidence."], "on_the_method": {"known_error": "We have no test on magnets or on bands as narrow as its electrons' and holes', whose masses depend strongly on the functional, and whose real carriers often hop as small polarons."}}, "run_times": {"this_property": ["r²SCAN single point with band energies, 5 runs (10 atoms, 8×8×8 k-mesh, spin-polarised): from 17 s to 65 s (both of those: bands at 320 k-points) on 16 vCPUs, summing to 3.1 min.", "BoltzTraP2, band interpolation and Boltzmann transport (10 atoms, 4 bands, 342 irreducible k-points): 6 s on 4 vCPUs (Intel Xeon).", "Together these used 51 vCPU-minutes."]}}